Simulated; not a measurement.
{"formula": "RbGeCl5", "space_group": "Imm2", "property": "band gap", "method": {"name": "HSE06, without phonons or spin–orbit coupling, but for the values that name the coupling", "program": "dft"}, "structure": {"cell": {"a": 7.732, "b": 9.836, "c": 6.122}, "sites": [["Rb", "2a", 0, 0, 0], ["Ge", "2b", 0, 0.5, 0.0137], ["Cl", "2b", 0, 0.5, 0.6592], ["Cl", "4c", 0.2028, 0, 0.5127], ["Cl", "4d", 0, 0.3094, 0.1987]], "relaxed_in": "r²SCAN+rVV10", "starting_structure": "a calculated one from the Alexandria database"}, "values": {"band_gap_eV": 4.12, "gap_type": "direct", "valence_top_at": "Γ", "conduction_bottom_at": "Γ", "least_direct_gap_eV": 4.12, "band_gap_with_spin_orbit_eV": 4.12}, "ground_state": {"method": "r²SCAN+rVV10", "program": "dft", "energy_above_hull_meV_per_atom": 120, "band_gap_eV": 3.16, "magnetic_order": "none"}, "notes_on_the_results": {"notes": ["Spin–orbit coupling doesn't change the gap in r²SCAN on this structure, and so is taken not to change HSE06's."], "on_the_method": {"known_error": "In our tests on ten ionic halides to which it gave 4 to 6 eV, HSE06 was 1.1 to 2.6 eV narrower than the measured band gap."}}, "run_times": {"this_property": ["HSE06 single point with band energies (7 atoms, 3×3×3 k-mesh, bands at 5 k-points): 14 s on 16 vCPUs (Intel Xeon).", "r²SCAN single point, 2 runs (7 atoms): 7 s (45 k-points) and 14 s (160 k-points) on 4 vCPUs (Intel Xeon).", "r²SCAN single point with band energies, 2 runs (7 atoms, 45 k-points): 12 s (bands at 4 k-points) and 25 s (bands at 71 k-points) on 4 vCPUs (Intel Xeon).", "r²SCAN+SOC single point with band energies (7 atoms, 45 k-points, with a search for the band edges over many further k-points): 20 s on 16 vCPUs (Intel Xeon).", "Together these used 13 vCPU-minutes.", "Of these, the runs added for a study of the band edges with spin–orbit coupling (methods run: r²SCAN, r²SCAN+SOC) used 9.2 vCPU-minutes.", "A calculation may also rest on runs that weren't added for it."]}}